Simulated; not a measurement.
{"material": "amorphous Hf₆₈Te₃₂ oxide", "family": "optical oxide films and glasses", "design": {"base": "Hf", "second": "Te", "second_percent": 32, "third": null, "third_percent": 0, "fourth": null, "fourth_percent": 0}, "nominal_atomic_percent": {"Hf": 22.67, "O": 66.67, "Te": 10.67}, "method": "One cell of this glass, which learned potentials quenched from the melt and DFT then relaxed. One cell's values scatter about the glass's. Springs kept the hot anions from pairing. So fast a quench leaves more disorder than a real glass has, and the composition may really crystallise or unmix. VASP then calculated the cells in r²SCAN+rVV10 at one k-point, without spin. A cell counts as relaxed if no force is over 0.15 eV/Å. A learned potential proposes how the ions follow a strain or a field, and directions in which it slides are pinned. That can leave one cell's modulus a fifth too high. The moduli are Voigt's averages, an upper bound. Neighbours are counted within 1.32 times the cation's usual distance to its three nearest anions, and their means are over the cations. The mean bond length averages each kind of bond's median. The formation energy is from the elements' crystals and molecules, whose runs had their own cutoff and k-meshes, with no correction. The electrons' responses are plain r²SCAN's. The spectrum is of independent electrons on a finer mesh, with the empty bands raised by HSE06's shift. Tauc's line is fitted where α is 30,000 to 200,000 per cm, and no gap is given where it ends well below the cells' lowest transitions. The index is at 633 nm, from ε∞ in a finite field, with that spectrum's dispersion.", "check_against_measurements": {"summary": "Against measurements on dense films and bulk glasses of oxides and oxynitrides, this method's mean error, and its root-mean-square error in a change, were: density 1% low and 5% (45 cases); Young's modulus 18% low and 21% (29 cases); index 1% high and 3% (34 cases); dielectric constant κ 3% low and 37% (76 cases); Tauc gap 13% low and 23% (31 cases, and 1 with no value). Over amorphous materials of all sorts, they were 1% high and 2% for 50 bond lengths, and 1% high and 13% for 53 coordination numbers. No formation energy or thermal conductivity was compared.", "properties": {"density": {"bar": "met", "least_change_taken_as_resolved": "12%"}, "Young's modulus": {"bar": "missed, with an error in a change of 21% (23% among films), against a bar of 11% and 64% for predicting no change", "least_change_taken_as_resolved": "26%"}, "refractive index": {"bar": "missed, with an error in a change of 4.1% among films, against a bar of 3.5% and 19% for predicting no change", "least_change_taken_as_resolved": "7%"}, "dielectric constant κ": {"bar": "missed, with an error in a change of 37% (45% among films), against a bar of 15% and 90% for predicting no change", "least_change_taken_as_resolved": "57%"}, "Tauc gap": {"bar": "missed, with an error in a change of 23%, against a bar of 9% and 39% for predicting no change", "least_change_taken_as_resolved": "26%"}, "mean bond length": {"bar": "missed, with an error in a change of 2.7% among films, against a bar of 2% and 22% for predicting no change", "least_change_taken_as_resolved": "4%"}, "mean coordination number": {"bar": "missed, with an error in a change of 13% (15% among films), against a bar of 10% and 69% for predicting no change", "least_change_taken_as_resolved": "17%"}}}, "atoms_in_the_cell": {"Hf": 23, "O": 66, "Te": 10}, "density_g_per_cm3": 7.764, "youngs_modulus_gpa": 87.064, "mean_coordination": 5.576, "mean_bond_length_angstrom": 2.067, "formation_energy_ev_per_atom": -2.917, "static_dielectric_constant": 19.44, "refractive_index": 2.086, "tauc_gap_ev": 4.121, "bulk_modulus_gpa": 73.815, "shear_modulus_gpa": 33.399, "electronic_dielectric_constant": 4.18, "hse06_gap_between_levels_at_gamma_ev": 3.927, "failures": [], "structure_from_the_learned_potential": {"cubic_cell_side_angstrom": 11.121, "positions_angstrom": {"Hf": [[1.031, 8.351, 2.401], [6.554, 5.554, 3.065], [0.434, 4.69, 10.593], [7.581, 2.627, 4.859], [8.25, 4.802, 10.897], [5.828, 9.211, 7.723], [8.012, 10.607, 5.527], [1.197, 5.978, 4.802], [8.674, 9.838, 8.965], [4.057, 3.459, 5.169], [4.834, 4.89, 10.532], [6.072, 10.653, 10.716], [9.189, 5.223, 5.406], [8.738, 8.262, 3.331], [9.978, 7.965, 0.02], [6.42, 7.51, 0.146], [2.393, 3.494, 8.384], [6.686, 5.274, 7.501], [2.771, 1.741, 0.308], [5.529, 8.883, 3.054], [0.264, 9.401, 5.644], [4.423, 6.99, 5.861], [10.577, 6.502, 8.059]], "O": [[9.435, 3.251, 5.153], [3.49, 1.743, 8.991], [3.619, 1.512, 4.426], [6.695, 3.346, 11.105], [2.115, 6.592, 2.998], [4.136, 4.355, 8.799], [6.079, 10.778, 6.403], [7.875, 9.307, 7.258], [5.901, 7.195, 7.319], [0.526, 6.903, 10.655], [9.759, 8.146, 9.138], [8.134, 6.482, 4.163], [4.197, 8.91, 6.551], [1.026, 5.051, 8.615], [4.178, 3.322, 0.53], [7.186, 0.225, 9.144], [10.229, 0.089, 6.179], [2.641, 5.523, 10.865], [7.043, 3.371, 8.223], [2.186, 4.253, 4.134], [8.319, 6.848, 0.047], [5.928, 5.675, 1.147], [4.569, 7.026, 10.485], [4.579, 10.319, 9.127], [9.906, 3.581, 0.268], [0.011, 9.605, 0.707], [1.544, 3.018, 10.337], [7.058, 7.659, 2.187], [5.157, 7.11, 3.944], [2.658, 3.318, 6.489], [7.973, 1.336, 6.755], [4.925, 5.061, 6.254], [8.615, 5.08, 1.813], [7.067, 3.594, 3.185], [4.606, 4.517, 3.419], [6.643, 5.589, 9.675], [4.745, 0.955, 0.211], [5.535, 9.24, 0.996], [9.433, 9.153, 4.992], [7.161, 0.75, 0.853], [9.787, 5.293, 9.642], [0.257, 8.197, 7.161], [2.541, 0.286, 1.784], [2.172, 2.717, 2.05], [10.046, 0.173, 8.858], [9.079, 10.117, 2.466], [4.151, 9.995, 3.979], [0.864, 10.089, 3.381], [8.672, 6.015, 7.309], [10.537, 5.279, 3.787], [10.982, 5.598, 6.294], [2.574, 6.539, 6.059], [2.542, 8.221, 0.972], [8.616, 9.604, 11.025], [10.276, 7.616, 2.087], [2.092, 0.003, 10.408], [7.284, 4.587, 5.688], [7.032, 9.339, 4.173], [1.124, 1.54, 7.899], [0.584, 4.839, 1.552], [5.721, 2.419, 5.879], [7.8, 0.841, 4.125], [1.937, 10.549, 5.702], [0.546, 7.852, 4.387], [6.648, 8.829, 9.654], [11.005, 1.155, 2.016]], "Te": [[5.926, 2.186, 1.299], [10.388, 1.467, 7.509], [2.783, 4.684, 2.353], [2.581, 7.393, 10.42], [3.787, 11.019, 5.546], [2.762, 0.02, 8.684], [10.14, 3.986, 2.341], [1.435, 0.891, 3.159], [6.321, 1.674, 7.703], [9.796, 11.033, 1.025]]}}, "structure_relaxed_by_dft": {"cubic_cell_side_angstrom": 11.125, "positions_angstrom": {"Hf": [[1.028, 8.338, 2.421], [6.613, 5.558, 3.06], [0.422, 4.671, 10.589], [7.583, 2.643, 4.877], [8.238, 4.808, 10.914], [5.832, 9.211, 7.723], [8.006, 10.617, 5.504], [1.191, 5.996, 4.809], [8.671, 9.839, 8.96], [4.036, 3.456, 5.177], [4.838, 4.884, 10.528], [6.061, 10.658, 10.725], [9.191, 5.237, 5.428], [8.759, 8.273, 3.327], [9.983, 7.966, 0.003], [6.429, 7.511, 0.149], [2.386, 3.474, 8.385], [6.676, 5.283, 7.497], [2.778, 1.753, 0.335], [5.539, 8.874, 3.053], [0.256, 9.404, 5.664], [4.427, 6.992, 5.857], [10.568, 6.503, 8.086]], "O": [[9.428, 3.26, 5.229], [3.477, 1.716, 8.974], [3.619, 1.484, 4.493], [6.71, 3.321, 11.102], [2.115, 6.644, 3.034], [4.151, 4.327, 8.794], [6.054, 10.755, 6.349], [7.866, 9.334, 7.245], [5.903, 7.2, 7.319], [0.52, 6.901, 10.537], [9.713, 8.131, 9.129], [8.161, 6.502, 4.167], [4.198, 8.918, 6.552], [0.994, 4.992, 8.603], [4.207, 3.315, 0.529], [7.153, 0.207, 9.127], [10.245, 0.11, 6.185], [2.621, 5.509, 10.81], [7.055, 3.368, 8.214], [2.215, 4.296, 4.133], [8.323, 6.855, 0.044], [5.992, 5.646, 1.123], [4.558, 7.01, 10.528], [4.559, 10.306, 9.128], [9.893, 3.584, 0.288], [0.004, 9.607, 0.694], [1.551, 3.004, 10.36], [7.076, 7.652, 2.187], [5.19, 7.092, 3.949], [2.62, 3.368, 6.479], [7.938, 1.332, 6.755], [4.908, 5.064, 6.248], [8.631, 5.097, 1.829], [7.107, 3.594, 3.179], [4.616, 4.466, 3.39], [6.638, 5.583, 9.666], [4.748, 0.963, 0.22], [5.553, 9.241, 1.003], [9.431, 9.175, 4.993], [7.16, 0.749, 0.844], [9.772, 5.293, 9.656], [0.246, 8.221, 7.192], [2.566, 0.326, 1.838], [2.21, 2.786, 2.067], [10.049, 0.169, 8.848], [9.105, 10.121, 2.448], [4.197, 9.99, 4.028], [0.872, 10.103, 3.399], [8.658, 5.998, 7.329], [10.542, 5.267, 3.801], [10.979, 5.658, 6.303], [2.573, 6.575, 6.052], [2.481, 8.18, 0.945], [8.622, 9.604, 11.022], [10.284, 7.607, 2.062], [2.109, 0.025, 10.446], [7.258, 4.625, 5.654], [7.055, 9.349, 4.143], [1.109, 1.562, 7.89], [0.552, 4.892, 1.535], [5.716, 2.439, 5.897], [7.818, 0.865, 4.116], [1.963, 10.502, 5.682], [0.478, 7.857, 4.391], [6.647, 8.832, 9.656], [11.052, 1.123, 1.995]], "Te": [[5.944, 2.186, 1.304], [10.386, 1.477, 7.521], [2.838, 4.685, 2.357], [2.576, 7.376, 10.399], [3.806, 10.993, 5.6], [2.753, 11.115, 8.715], [10.158, 4.007, 2.337], [1.417, 0.863, 3.194], [6.308, 1.695, 7.709], [9.813, 11.034, 1.008]]}}, "run_times": ["melt and quench on the learned potential PET-MAD-S 1.6 (with VASP's single points, to correct its pressure), 6 runs (99 to 102 atoms): 5,411 to 10,144 s each on 4 vCPUs (Intel Xeon).", "r²SCAN+rVV10 relaxation in VASP, 6 runs (99 to 102 atoms): 263 to 749 s each on 16 vCPUs (AMD EPYC, Intel Xeon).", "r²SCAN response to a field in VASP, 4 runs (99 to 102 atoms): 736 to 3,347 s each on 16 vCPUs (AMD EPYC, Intel Xeon).", "r²SCAN+rVV10 force constants in VASP, 4 runs (99 to 102 atoms): 582 to 870 s each on 16 vCPUs (AMD EPYC, Intel Xeon).", "r²SCAN+rVV10 elastic constants in VASP, 6 runs (99 to 102 atoms): 529 to 1,197 s each on 16 vCPUs (AMD EPYC, Intel Xeon).", "HSE06 levels in VASP, 4 runs (99 to 102 atoms): 138 to 270 s each on 16 vCPUs (AMD EPYC, Intel Xeon).", "r²SCAN optical spectrum in VASP, 4 runs (99 to 102 atoms): 436 to 2,209 s each on 16 vCPUs (AMD EPYC, Intel Xeon).", "r²SCAN response to a field in VASP (again, by damped steps, as the Born charges had missed their sum rule) (102 atoms): 2,201 s on 16 vCPUs (AMD EPYC)."]}